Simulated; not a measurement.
{"formula": "K2UBr6", "space_group": "P-31m", "property": "electric field gradients and quadrupole couplings", "method": {"name": "r²SCAN+rVV10", "program": "dft", "known_error": "In our tests on 74 crystals, none a known magnet or with a U, 83 quadrupole couplings lay typically 10% from the measured ones, but small ones can be far off, and in four salts with nearly degenerate d orbitals Fe's Mössbauer splittings were mostly 1.6 to 3 times too large."}, "notes": ["The gradients are for atoms at rest. Vzz is the tensor's principal value of largest size. A coupling is the size of eQVzz/h, for the isotope's tabulated quadrupole moment Q (Stone, IAEA, INDC(NDS)-0833, 2021).", "Spin–orbit coupling is left out, which can move the gradients at and beside U. In our tests it moved some heavy elements' by next to nothing, and Bi's in Bi₂Se₃ by over half.", "The gradients are those of the magnetic state, whose order, uneven filling of the orbitals or slight distortion can give a site a gradient or an asymmetry that the structure's symmetry forbids. Where it makes a site's atoms differ, the largest is given. An NQR line leaves out the hyperfine field of that order, which would split it.", "The remaining notes are on the crystal's structure and ground state.", "A partly filled 5f shell has several states in r²SCAN, and a calculation can end in one that is up to 0.1 eV per atom above the lowest, with another gap and another ranking of the magnetic orders.", "The ground state's moments on uranium are the spins alone, without the orbital moments that spin–orbit coupling brings. The real moments on uranium, and their order, may be quite different, or they may vanish.", "r²SCAN puts the filled 5f levels of uranium too high and the empty ones too low, so the real gap may be much wider than r²SCAN's, as it was by 1.5 to 2 eV in our tests of three dioxides.", "The ground state's two gaps alone don't show whether spin–orbit coupling has inverted the bands.", "With spin–orbit coupling a gap in r²SCAN+rVV10 is usually too narrow, unless the bands are inverted, so it needn't be nearer the real one than the gap without.", "r²SCAN+rVV10 can choose the wrong magnetic order, or give one to a crystal that really has none."], "caution": "The crystal's structure or ground state is in some doubt; see the notes after the results.", "values": {"sites": {"K": {"Vzz_1e21_V_per_m2": 0.69, "asymmetry": 0.0, "isotope": "39K", "quadrupole_coupling_size_MHz": 1.01, "highest_NQR_line_MHz": 0.505}, "U": {"Vzz_1e21_V_per_m2": null}, "Br": {"Vzz_1e21_V_per_m2": 8.26, "asymmetry": 0.05, "Vzz_axis": "towards a neighbouring U", "isotope": "79Br", "quadrupole_coupling_size_MHz": 61.7, "highest_NQR_line_MHz": 30.9}}}, "structure": {"cell": {"a": 7.924, "c": 6.39}, "sites": [["K", "2c", "1/3", "2/3", 0], ["U", "1a", 0, 0, 0], ["Br", "6k", 0.2883, 0, 0.2508]], "relaxed_in": "r²SCAN+rVV10", "starting_structure": "a calculated one, made by putting other elements into a structure from the Materials Project or the Crystallography Open Database and relaxing it with the learned potential PET-OMat"}, "ground_state": {"method": "r²SCAN+rVV10", "program": "dft", "energy_above_hull_meV_per_atom": 49, "magnetic_order": "ferromagnetic", "kind_of_order_is_decided_in_this_method": false}, "notes_on_the_results": {"notes": ["In 10²¹ V/m², Vzz comes out as +11.5 (asymmetry 0.00) at U. That isn't given as a value, since the f shell may be partly filled, and this calculation can't be relied on for which of its orbitals are filled.", "Among the atoms of Br, Vzz lies along 3 different directions.", "By Löwdin's projections, Br's p orbital along the axis of Vzz holds 1.73 electrons, and the two across it 1.85 each on average. These counts move charge from anions to cations, so they compare only between sites with like neighbours, and to about 0.03 electron. In our tests an imbalance of under 0.2 electron followed the gradient poorly.", "The remaining notes are on the crystal's structure and ground state.", "The crystal lies 49 meV per atom above another structure of this formula, one from Alexandria in space group P2_1/c.", "The magnetic order is undecided, since the lowest states are too close to rank with confidence.", "The gap depends on the order: in r²SCAN+rVV10 and on the same k-points, another state, with opposed spins and no net moment, has a gap that is 0.06 eV wider."]}, "run_times": {"this_property": ["r²SCAN+rVV10 single point with electric field gradients (9 atoms, 192 k-points, spin-polarised): 18 s on 16 vCPUs (Intel Xeon).", "r²SCAN+rVV10 single point (9 atoms, 192 k-points, spin-polarised): 36 s on 16 vCPUs (Intel Xeon).", "Together these used 14 vCPU-minutes."]}}